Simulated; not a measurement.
{"formula": "Li3Rh2PuS6", "space_group": "C2/m", "property": "band gap", "method": {"name": "HSE06, without phonons or spin–orbit coupling", "program": "dft", "known_error": "We have no test on such magnets, and in our tests on four magnetic dioxides of actinides HSE06 missed the measured gap by 0.3 eV on average."}, "notes": ["Whether the gap is direct is judged in the zone of the magnetic cell, which is twice as large as the crystal's primitive cell and folds its bands.", "HSE06 with spin–orbit coupling isn't set up here for magnets.", "Spin–orbit coupling, which is left out, splits a partly filled f shell, and may change this gap markedly.", "The remaining notes are on the crystal's structure and ground state.", "A partly filled 5f shell has several states in r²SCAN, and a calculation can end in one that is up to 0.1 eV per atom above the lowest, with another gap and another ranking of the magnetic orders.", "r²SCAN puts the filled 5f levels of plutonium too high and the empty ones too low, so the real gap may be much wider than r²SCAN's.", "The ground state's two gaps alone don't show whether spin–orbit coupling has inverted the bands.", "r²SCAN can choose the wrong magnetic order, or give one to a crystal that really has none."], "caution": "The crystal's structure or ground state is in some doubt; see the notes after the results.", "values": {"band_gap_eV": 1.68, "gap_type": "indirect", "least_direct_gap_eV": 1.8, "band_gap_with_spin_orbit_eV": null}, "structure": {"cell": {"a": 6.184, "b": 10.701, "c": 6.534, "beta": 108.39}, "sites": [["Li", "2a", 0, 0, 0], ["Li", "4g", 0, 0.3351, 0], ["Rh", "4h", 0, 0.1668, 0.5], ["Pu", "2d", 0, 0.5, 0.5], ["S", "4i", 0.2066, 0, 0.7347], ["S", "8j", 0.237, 0.1866, 0.2688]], "relaxed_in": "r²SCAN", "starting_structure": "a calculated one from the Alexandria database"}, "ground_state": {"method": "r²SCAN", "program": "dft", "energy_above_hull_meV_per_atom": 32, "band_gap_eV": 0.3, "band_gap_with_spin_orbit_eV": 0.08, "magnetic_order": "antiferromagnetic"}, "notes_on_the_results": {"notes": ["The remaining notes are on the crystal's structure and ground state.", "The ground state's moments on plutonium are the spins alone, without the orbital moments that spin–orbit coupling brings. The real moments on plutonium, and their order, may be quite different, or they may vanish."]}, "run_times": {"this_property": ["HSE06 single point with band energies, 2 runs (24 atoms, 24 k-points, bands at 10 k-points, spin-polarised): 30 to 46 min each on 16 vCPUs (Intel Xeon).", "PBEsol+U single point, 2 runs (24 atoms, 8 k-points, spin-polarised): 19 to 45 s each on 4 vCPUs (Intel Xeon).", "PBEsol+U single point (24 atoms, 8 k-points, spin-polarised): 41 s on 16 vCPUs (Intel Xeon).", "PBEsol+U search for the lowest filling of the orbitals (24 atoms, 8 k-points, spin-polarised, light settings): 4.0 min on 4 vCPUs (Intel Xeon).", "Together these used 21 vCPU-hours."]}}